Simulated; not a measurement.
{"film": "amorphous InGaZnO₄", "defect": "one added H", "series": "Added H atoms in amorphous InGaZnO₄, from site to site", "method": "Plane-wave PAW DFT in our DFT code, at the one k-point (¼, ¼, ¼) and at the film's own fixed lattice. r²SCAN found the structures, with the middle of a smooth cutoff at 330 eV in the searches and then at 540 eV. HSE06, DD-PBE0 and HISS are single points at those structures, at 510 eV. DD-PBE0 has 1/ε∞ = 0.276 of exact exchange, by the film's calculated ε∞, and HISS is a double range-separated hybrid. An even number of electrons was relaxed without spin, and then tested for a lower magnetic state in r²SCAN, but in the hybrids only at saddles with a narrow gap. \"HSE06, relaxed\" is no single point, but has each structure converged again in HSE06. At each charge DFT relaxed starting structures about the site, and for a full shell that stayed there a learned potential proposed more. The lowest form at the site was taken, which needn't be the lowest in the cell. Where hops were searched, it then settled, step by step, into any lower minimum that it reaches with its electrons kept, either over less than 0.2 eV or, if that minimum is no hop away, by a way no higher than its lowest hop. Values are for the settled form unless they say otherwise. H was searched throughout one sphere, of radius 3.5 Å about an O, so its forms lie at different places. At +1 it's a hydroxyl. At −1 it was searched as H⁻ on metal, and separately as a hydroxyl beside two electrons that metals trap within 4.2 Å of the H, and a level takes the lower of those in each method unless it says otherwise. That second search mostly began by drawing two metals together as the O between them made way. It had no learned potential, hops or settling, so how fast its form arises is unknown, and charge 0 wasn't started from it. A hop moves an O or H by over 1.5 Å to another site, or changes what an H is bonded to. It keeps any trapped electrons at every minimum and saddle on its way, and in r²SCAN has a barrier back of at least 0.15 eV. Its barrier is r²SCAN's highest saddle over the start, with no zero-point energy or correction for images. Where it has several, those within 0.1 eV of that one were tested too, and some lower ones, as where its prefactor is large. Its rate adds the waiting time over any of them that lengthens the wait by a quarter or more in some method. An untested one may still be the slowest. A rate is along that one way, and counts no time in any minimum but the start. A hop's end may fall further. A single hop may be undone, so these aren't the activation energies of diffusion. Climbing-image nudged elastic bands (NEBs) ran towards the likeliest neighbouring minima. A saddle was sought at each hump, and any that converged was relaxed down both sides, until saddles, or NEBs with no hump, joined the two ends, or a few rounds had run. The lowest hops found are given, with each sort of end in turn. Rates are from harmonic transition-state theory with quantum modes and no thermal expansion, times Skodje and Truhlar's tunnelling factor for a parabolic barrier. A prefactor is one saddle's rate divided by exp(−barrier/kT), so it includes the zero-point energy, which the barrier leaves out. Every method's rate has r²SCAN's prefactor, in which any other mode within 15 cm⁻¹ of zero counts as 15. The modes are the whole cell's, at the lower cutoff. Structures and charges are r²SCAN's. In, Ga and Zn count as bonded to O within 2.65, 2.35 and 2.5 Å, and to H within 2.45, 2.2 and 2.25. A bond to O is broken or made if it passes that by 0.15 Å on both sides. Coordinates are in Å from the O, the vacant site, the H or the middle of two H.", "film's_making": "The film is modelled by 8 cubic, periodic and stoichiometric cells of 168 atoms, with no surface and no hydrogen of their own. A learned potential cooled each from a melt, at 10 K/ps from 1,900 to 700 K, at no pressure. r²SCAN relaxed the cells to zero pressure, though a cube keeps a shear stress of about 1 GPa, and aged them: it put a vacancy (neutral, and +2) or a proton at each O, or a hydride beside each metal atom, relaxed, undid that and relaxed again, and kept any form that was over 0.04 eV lower with no O–O or metal–metal bond. A wider search can still find lower ones. A sputtered or ALD film isn't made so, and its structure may differ.", "known_errors": "At 34 sites r²SCAN's search was repeated with twice the effort and another seed. Of their 50 lowest barriers, 37 stayed within 0.05 eV. The rest moved by a median of 24%, and three several-fold, mostly as the defect began in another form. At the full cutoff and with opposite finite differences, 12 hops' r²SCAN prefactors moved by 0.08 of a decade (root mean square; 20%), but the harmonic approximation itself wasn't tested. Converged again in cells eight times as large, in r²SCAN at the lower cutoff, 61 barriers moved by 0.10 eV (root mean square; 12% of their mean), and most where the defect rearranges the film widely. Nine more had saddles whose filled level lay over r²SCAN's conduction edge or within 0.3 eV of it, and at least four of those ionised. Even with their electrons kept at the defect, the nine fell by 25% on average (17% in HSE06 at those structures), and two by over 75%. At the same structures, 31 r²SCAN barriers differed in VASP by 0.05 eV (root mean square; 6%). Against the RPA at the same structures, 36 barriers of defects with H were on average 12% lower in r²SCAN, and 7 to 8% in HSE06 and DD-PBE0, while HISS's scattered by 12%. For 24 of bare vacancies, the root mean square difference was 5% in HSE06 and DD-PBE0, 10% in r²SCAN and 14% in HISS. ", "lab_check": "We found no measurement of single hops in a film, or of H⁻'s, so only H⁺'s long-range diffusion was tested. For H⁺ in crystalline In₂O₃, HSE06's diffusivity at 450 °C was 6 times the measured one, within our bar of 30 times, but its activation energy was 44% (0.21 eV) too high, which misses our bar of 25%. In amorphous InGaZnO₄, HSE06's diffusivity (a geometric mean of eight cells) was off from four measured ones by a factor of 12 (from the logarithms' root mean square), within the bar of 30, being about 12 times too low at 100 °C and 19 times too high at 400. Its activation energy was 54% (0.44 eV) over the slope through those four, which misses the bar of 25%, and the other methods' were 46 to 68% over. The search was widened after the first comparison, in which HSE06 had a factor of 14 and 61%. The four are from one study, by way of a later paper's figure, of films rich in H whose ratio we took to be 1:1:1, and don't lie on one line: deuterium's slope up to 200 °C is 0.89 eV, and H's from 300 °C is 1.29. In crystalline ZnO, where we set no bar as measured slopes disagree, HSE06's diffusivity at 300 °C was about 85 times two measured ones, which traps may lower. Models of films' anneals and transistors' drift that were built on like calculations have missed their tests against measurements.", "cell": {"atoms": "In24 Ga24 Zn24 O96", "side_Å": 12.84, "film's_density_g/cm³": 5.84}, "site": "cell 5, site 74, an O that was chosen at random, apart from its cell's others", "charges": [{"charge": "+1", "start": {"hydrogen_is": "a hydroxyl", "hydrogen": [{"nearest_O_Å": 0.994, "next_O_Å": 1.64, "between_those_O_Å": 2.63, "nearest_O's_metals": "Zn at 2.00 Å (5 O), Zn at 2.07 Å (4 O), In at 2.16 Å (6 O)", "Bader_charge_e": 0.6}]}, "search": "16 relaxations at neighbouring places, 25 NEBs and 22 saddles, after pooling with another search in this cell", "hops": [{"hop": "the proton moves to another O", "saddles_on_the_way": 3, "H_moves_Å": [3.59], "film's_change": {"furthest_move": "Zn by 0.54 Å", "move_over_0.5_Å": "1 Zn", "bonds_broken": "1 Zn–O", "bonds_made": "1 Zn–O"}, "saddle": {"its_unstable_mode_moves_most": "H", "hydrogen": [{"nearest_O_Å": 1.189, "next_O_Å": 1.22, "between_those_O_Å": 2.4, "nearest_O's_metals": "Zn at 1.95 Å (5 O), In at 2.11 Å (6 O), Zn at 2.12 Å (5 O)", "Bader_charge_e": 0.6}], "atoms_within_3.5_Å_of_the_moving_H_xyz": "H 0.00 0.00 0.00; O -0.30 -1.08 -0.40; O 0.55 1.02 0.40; Zn 1.79 -0.81 -0.11; Zn -0.54 0.78 1.97; Zn -1.56 -0.25 -1.63; Ga 0.48 2.21 -1.07; O -0.53 1.38 -2.32; O 2.54 0.28 -1.44; O -1.87 -0.67 2.19; O -2.83 0.82 -0.43; In -0.32 -3.19 -0.25; O 2.39 -1.52 1.64; O 1.75 -2.87 -0.79", "imaginary_wavenumber_cm⁻¹": 635}, "end": {"hydrogen_is": "a hydroxyl", "hydrogen": [{"nearest_O_Å": 0.968, "next_O_Å": 2.23, "between_those_O_Å": 2.84, "nearest_O's_metals": "Ga at 1.93 Å (4 O), Zn at 2.16 Å (5 O)", "Bader_charge_e": 0.57}]}, "end_over_the_start_eV": {"r²SCAN": 0.1, "HSE06": 0.15, "DD-PBE0": 0.15, "HISS": 0.19, "HSE06, relaxed": 0.15}, "barrier_eV": {"r²SCAN": 0.69, "HSE06": 0.74, "DD-PBE0": 0.75, "HISS": 0.8, "HSE06, relaxed": 0.74}, "barrier's_range_across_methods": {"eV": 0.11, "percent_of_their_mean": 14}, "repeats": [{"method": "Exact exchange with RPA correlation in our DFT code, on r²SCAN's orbitals, with a screening cutoff of 200 eV and at the same k-point and structures. The program warns of so coarse a mesh, but in one InGaZnO₄ cell a 2×2×2 one moved a level and two barriers by under 0.01 eV (about 1% of a barrier).", "barrier_eV": 0.77}], "zero-point_change_eV": -0.13, "other_saddles_that_slow_it": [{"over_r²SCAN's_highest_eV": {"r²SCAN": -0.08, "HSE06": -0.11, "DD-PBE0": -0.13, "HISS": -0.2}, "imaginary_wavenumber_cm⁻¹": 141, "zero-point_change_eV": 0.0, "prefactor_THz": {"100 °C": 2.8, "250 °C": 3.0, "400 °C": 3.2}}], "rates": {"100 °C": {"prefactor_THz": 160.0, "log10_of_the_rate_per_second": {"r²SCAN": 4.1, "HSE06": 3.8, "DD-PBE0": 3.8, "HISS": 3.4, "HSE06, relaxed": 3.7}, "range_in_decades": 0.7, "H's_rate_over_D's": 1.4}, "250 °C": {"prefactor_THz": 59.0, "log10_of_the_rate_per_second": {"r²SCAN": 6.5, "HSE06": 6.2, "DD-PBE0": 6.3, "HISS": 6.0, "HSE06, relaxed": 6.2}, "range_in_decades": 0.5, "H's_rate_over_D's": 1.4}, "400 °C": {"prefactor_THz": 35.0, "log10_of_the_rate_per_second": {"r²SCAN": 7.8, "HSE06": 7.6, "DD-PBE0": 7.6, "HISS": 7.4, "HSE06, relaxed": 7.6}, "range_in_decades": 0.3, "H's_rate_over_D's": 1.3}}, "notes": ["Its rates, and H's over D's (in r²SCAN), count the other saddle given too, while the barrier and the prefactor beside them are those of r²SCAN's highest alone. A height over it is from single points at both saddles, as the search left them, with spin tested only at a narrow gap. Relaxed HSE06 takes HSE06's."]}, {"hop": "the proton moves to another O", "saddles_on_the_way": 2, "H_moves_Å": [2.19], "film's_change": {"furthest_move": "Zn by 0.44 Å", "bonds_broken": "1 Zn–O"}, "saddle": {"its_unstable_mode_moves_most": "H", "hydrogen": [{"nearest_O_Å": 1.199, "next_O_Å": 1.24, "between_those_O_Å": 2.44, "nearest_O's_metals": "Zn at 1.96 Å (4 O), In at 2.12 Å (6 O), Zn at 2.22 Å (5 O)", "Bader_charge_e": 0.58}], "atoms_within_3.5_Å_of_the_moving_H_xyz": "H 0.00 0.00 0.00; O 1.11 0.34 0.30; O -1.19 -0.20 -0.29; Zn 0.42 1.77 -0.84; In 1.52 -1.73 0.49; In -1.71 0.63 1.51; Ga -1.12 -1.90 -0.97; O 0.66 -1.94 -1.59; O -1.05 2.43 0.31; O -0.46 -2.66 0.78; O 0.15 0.91 -2.70; O -0.10 0.96 2.96; Zn 3.20 1.00 0.65; O -1.66 -1.12 2.85; O 1.55 -1.64 2.66", "imaginary_wavenumber_cm⁻¹": 728}, "end": {"hydrogen_is": "a hydroxyl", "hydrogen": [{"nearest_O_Å": 0.989, "next_O_Å": 1.81, "between_those_O_Å": 2.76, "nearest_O's_metals": "Ga at 1.88 Å (5 O), In at 2.11 Å (6 O)", "Bader_charge_e": 0.57}]}, "end_over_the_start_eV": {"r²SCAN": 0.69, "HSE06": 0.74, "DD-PBE0": 0.74, "HISS": 0.77, "HSE06, relaxed": 0.73}, "barrier_eV": {"r²SCAN": 0.87, "HSE06": 0.91, "DD-PBE0": 0.92, "HISS": 0.98, "HSE06, relaxed": 0.91}, "barrier's_range_across_methods": {"eV": 0.11, "percent_of_their_mean": 12}, "zero-point_change_eV": -0.14, "other_saddles_that_slow_it": [{"over_r²SCAN's_highest_eV": {"r²SCAN": -0.05, "HSE06": -0.06, "DD-PBE0": -0.07, "HISS": -0.1}, "imaginary_wavenumber_cm⁻¹": 118, "zero-point_change_eV": -0.05, "prefactor_THz": {"100 °C": 34.0, "250 °C": 27.0, "400 °C": 25.0}}], "rates": {"100 °C": {"prefactor_THz": 660.0, "log10_of_the_rate_per_second": {"r²SCAN": 2.4, "HSE06": 2.0, "DD-PBE0": 1.9, "HISS": 1.3, "HSE06, relaxed": 1.9}, "range_in_decades": 1.1, "H's_rate_over_D's": 1.7}, "250 °C": {"prefactor_THz": 250.0, "log10_of_the_rate_per_second": {"r²SCAN": 5.5, "HSE06": 5.1, "DD-PBE0": 5.0, "HISS": 4.6, "HSE06, relaxed": 5.1}, "range_in_decades": 0.8, "H's_rate_over_D's": 1.5}, "400 °C": {"prefactor_THz": 150.0, "log10_of_the_rate_per_second": {"r²SCAN": 7.2, "HSE06": 6.9, "DD-PBE0": 6.8, "HISS": 6.5, "HSE06, relaxed": 6.9}, "range_in_decades": 0.6, "H's_rate_over_D's": 1.4}}, "notes": ["Its rates, and H's over D's (in r²SCAN), count the other saddle given too, while the barrier and the prefactor beside them are those of r²SCAN's highest alone. A height over it is from single points at both saddles, as the search left them, with spin tested only at a narrow gap. Relaxed HSE06 takes HSE06's."]}, {"hop": "the proton moves to another O", "saddles_on_the_way": 3, "H_moves_Å": [3.63], "film's_change": {"furthest_move": "O by 0.57 Å", "move_over_0.5_Å": "1 O", "bonds_made": "1 Zn–O"}, "saddle": {"its_unstable_mode_moves_most": "H", "hydrogen": [{"nearest_O_Å": 1.232, "next_O_Å": 1.26, "between_those_O_Å": 2.44, "nearest_O's_metals": "Ga at 1.86 Å (4 O), In at 2.12 Å (5 O), Zn at 2.23 Å (5 O)", "Bader_charge_e": 0.59}], "atoms_within_3.5_Å_of_the_moving_H_xyz": "H 0.00 0.00 0.00; O -0.21 1.04 -0.63; O -0.26 -0.90 0.84; Zn -1.90 -0.33 -0.13; Zn 1.58 -0.41 1.60; Ga 0.55 2.28 0.53; O 2.48 0.31 0.07; O 0.87 1.40 2.15; O -1.79 -0.70 -2.08; In -0.35 0.71 -2.72; O 1.02 -1.00 -2.60; Zn 2.72 -0.75 -1.46; O -2.97 0.86 1.01; In -0.37 -3.05 1.11; Zn -0.58 0.70 3.19; O 1.66 -2.90 0.59", "imaginary_wavenumber_cm⁻¹": 1155}, "end": {"hydrogen_is": "a hydroxyl", "hydrogen": [{"nearest_O_Å": 1.016, "next_O_Å": 1.63, "between_those_O_Å": 2.61, "nearest_O's_metals": "Ga at 1.93 Å (4 O), In at 2.18 Å (5 O), Zn at 2.28 Å (5 O)", "Bader_charge_e": 0.62}]}, "end_over_the_start_eV": {"r²SCAN": 0.32, "HSE06": 0.39, "DD-PBE0": 0.41, "HISS": 0.48, "HSE06, relaxed": 0.39}, "barrier_eV": {"r²SCAN": 1.09, "HSE06": 1.17, "DD-PBE0": 1.19, "HISS": 1.27, "HSE06, relaxed": 1.17}, "barrier's_range_across_methods": {"eV": 0.18, "percent_of_their_mean": 15}, "zero-point_change_eV": -0.14, "rates": {"100 °C": {"prefactor_THz": 2300.0, "log10_of_the_rate_per_second": {"r²SCAN": 0.7, "HSE06": -0.4, "DD-PBE0": -0.7, "HISS": -1.8, "HSE06, relaxed": -0.5}, "range_in_decades": 2.5, "H's_rate_over_D's": 6.3}, "250 °C": {"prefactor_THz": 480.0, "log10_of_the_rate_per_second": {"r²SCAN": 4.2, "HSE06": 3.4, "DD-PBE0": 3.2, "HISS": 2.5, "HSE06, relaxed": 3.4}, "range_in_decades": 1.8, "H's_rate_over_D's": 3.3}, "400 °C": {"prefactor_THz": 230.0, "log10_of_the_rate_per_second": {"r²SCAN": 6.2, "HSE06": 5.6, "DD-PBE0": 5.5, "HISS": 4.9, "HSE06, relaxed": 5.6}, "range_in_decades": 1.4, "H's_rate_over_D's": 2.5}}}]}, {"charge": "−1", "start": {"hydrogen_is": "H on metal", "hydrogen": [{"nearest_O_Å": 2.358, "its_metals": "Ga at 1.65 Å (4 O), Zn at 1.70 Å (4 O)", "Bader_charge_e": -0.45}]}, "search": "22 relaxations at neighbouring places, 14 NEBs and 24 saddles", "ionising": "It can give electrons to the conduction band, as it becomes a hydroxyl. In r²SCAN the lowest such way found has its top 1.03 eV over the start. That is only an upper bound, and has no rate, since the band lies well over its true edge at this k-point. That way is lower than any hop that was found at this charge, so in r²SCAN it would probably ionise first.", "hops": [{"hop": "H moves among the metals", "saddles_on_the_way": 1, "H_moves_Å": [2.49], "film's_change": {"furthest_move": "Ga by 0.34 Å"}, "saddle": {"its_unstable_mode_moves_most": "H", "hydrogen": [{"nearest_O_Å": 2.295, "its_metals": "Zn at 1.80 Å (4 O), Ga at 2.11 Å (4 O)", "Bader_charge_e": -0.49}], "atoms_within_3.5_Å_of_the_moving_H_xyz": "H 0.00 0.00 0.00; Zn 0.41 0.07 1.75; Ga -1.59 -1.38 -0.20; Ga 1.91 1.01 -0.47; O -1.26 -1.07 1.59; O 1.19 0.22 -1.98; O -2.31 0.01 -1.20; O 2.32 0.34 1.18; Zn -0.67 0.17 -2.58; O 1.18 2.65 0.08; O -0.80 1.27 2.78; Ga -2.81 1.48 -0.16; O -1.07 -2.47 -1.68; O 2.56 -2.05 -0.80; Zn 1.27 -3.16 0.08; O -1.74 2.93 -0.21", "imaginary_wavenumber_cm⁻¹": 303}, "end": {"hydrogen_is": "H on metal", "hydrogen": [{"nearest_O_Å": 2.384, "its_metals": "Zn at 1.74 Å (4 O), Ga at 1.82 Å (4 O)", "Bader_charge_e": -0.47}]}, "end_over_the_start_eV": {"r²SCAN": 0.83, "HSE06": 0.87, "DD-PBE0": 0.88, "HISS": 0.99, "HSE06, relaxed": 0.87}, "barrier_eV": {"r²SCAN": 1.08, "HSE06": 1.14, "DD-PBE0": 1.16, "HISS": 1.33, "HSE06, relaxed": 1.14}, "barrier's_range_across_methods": {"eV": 0.24, "percent_of_their_mean": 21}, "repeats": [{"method": "Exact exchange with RPA correlation in our DFT code, on r²SCAN's orbitals, with a screening cutoff of 200 eV and at the same k-point and structures. The program warns of so coarse a mesh, but in one InGaZnO₄ cell a 2×2×2 one moved a level and two barriers by under 0.01 eV (about 1% of a barrier).", "barrier_eV": 1.16}], "zero-point_change_eV": -0.11, "rates": {"100 °C": {"prefactor_THz": 500.0, "log10_of_the_rate_per_second": {"r²SCAN": 0.1, "HSE06": -0.6, "DD-PBE0": -1.0, "HISS": -3.2, "HSE06, relaxed": -0.7}, "range_in_decades": 3.3, "H's_rate_over_D's": 2.0}, "250 °C": {"prefactor_THz": 270.0, "log10_of_the_rate_per_second": {"r²SCAN": 4.0, "HSE06": 3.5, "DD-PBE0": 3.2, "HISS": 1.7, "HSE06, relaxed": 3.5}, "range_in_decades": 2.3, "H's_rate_over_D's": 1.6}, "400 °C": {"prefactor_THz": 200.0, "log10_of_the_rate_per_second": {"r²SCAN": 6.2, "HSE06": 5.8, "DD-PBE0": 5.6, "HISS": 4.4, "HSE06, relaxed": 5.8}, "range_in_decades": 1.8, "H's_rate_over_D's": 1.4}}}, {"hop": "from H on metal to a hydroxyl", "saddles_on_the_way": 3, "H_moves_Å": [2.24], "film's_change": {"furthest_move": "Zn by 1.73 Å", "move_over_0.5_Å": "1 Zn and 1 Ga", "bonds_broken": "1 Ga–O and 3 Zn–O", "bonds_made": "1 Ga–O and 1 Zn–O"}, "saddle": {"its_unstable_mode_moves_most": "H", "hydrogen": [{"nearest_O_Å": 1.386, "next_O_Å": 2.68, "between_those_O_Å": 3.26, "nearest_O's_metals": "Ga at 1.88 Å (4 O), Zn at 2.11 Å (6 O), In at 2.22 Å (6 O)", "its_metals": "Zn at 1.71 Å (3 O), Ga at 2.19 Å (4 O)", "Bader_charge_e": 0.09}], "atoms_within_3.5_Å_of_the_moving_H_xyz": "H 0.00 0.00 0.00; O -0.54 -1.14 0.58; Zn 0.85 1.28 -0.76; Ga -1.65 1.31 -0.62; Zn -1.67 0.05 1.92; O -1.43 0.22 -2.25; O -1.39 2.00 1.14; In -1.96 -1.59 -1.07; O 1.07 -1.68 -1.96; O 2.21 -0.45 1.85; O -2.92 0.06 0.03; O 2.62 0.92 -1.30; Ga -0.27 -2.94 1.01; Zn 0.03 -0.73 -3.24; Zn 2.82 -1.05 -1.46; Zn 0.24 2.94 1.72", "imaginary_wavenumber_cm⁻¹": 1085}, "end": {"hydrogen_is": "a hydroxyl", "hydrogen": [{"nearest_O_Å": 0.971, "next_O_Å": 2.27, "between_those_O_Å": 2.93, "nearest_O's_metals": "Ga at 1.92 Å (4 O), In at 2.30 Å (6 O), Zn at 2.31 Å (6 O)", "Bader_charge_e": 0.6}], "trapped_electrons": {"of_the_highest_filled_level": "Zn with 3 O has 19% (and gains 0.59 e), Ga with 4 O has 11% (and gains 0.34 e)", "closest_of_those_metals": "Zn–Ga at 2.42 Å, against 3.09 in the perfect film"}}, "end_over_the_start_eV": {"r²SCAN": 0.55, "HSE06": 0.58, "DD-PBE0": 0.64, "HISS": 0.79, "HSE06, relaxed": 0.52}, "barrier_eV": {"r²SCAN": 1.33, "HSE06": 1.36, "DD-PBE0": 1.39, "HISS": 1.51, "HSE06, relaxed": 1.36}, "barrier's_range_across_methods": {"eV": 0.18, "percent_of_their_mean": 13}, "zero-point_change_eV": -0.08, "other_saddles_that_slow_it": [{"over_r²SCAN's_highest_eV": {"r²SCAN": -0.12, "HSE06": -0.14, "DD-PBE0": -0.16, "HISS": -0.21}, "imaginary_wavenumber_cm⁻¹": 65, "zero-point_change_eV": -0.01, "prefactor_THz": {"100 °C": 13.0, "250 °C": 14.0, "400 °C": 15.0}}], "rates": {"100 °C": {"prefactor_THz": 210.0, "log10_of_the_rate_per_second": {"HSE06": -4.1, "DD-PBE0": -4.5, "HISS": -6.1, "HSE06, relaxed": -4.1}, "range_in_decades": 2.0, "H's_rate_over_D's": 2.9}, "250 °C": {"prefactor_THz": 84.0, "log10_of_the_rate_per_second": {"HSE06": 0.7, "DD-PBE0": 0.4, "HISS": -0.7, "HSE06, relaxed": 0.8}, "range_in_decades": 1.4, "H's_rate_over_D's": 1.9}, "400 °C": {"prefactor_THz": 57.0, "log10_of_the_rate_per_second": {"HSE06": 3.4, "DD-PBE0": 3.2, "HISS": 2.4, "HSE06, relaxed": 3.5}, "range_in_decades": 1.1, "H's_rate_over_D's": 1.6}}, "notes": ["At the saddle, in r²SCAN, the highest filled level lies over the conduction edge or within 0.3 eV of it, so in a larger cell the band may take its electrons.", "At the end, in r²SCAN, HSE06 and HISS, the highest filled level lies over the conduction edge or within 0.3 eV of it, so in a larger cell the band may take its electrons.", "Its rates, and H's over D's (in r²SCAN), count the other saddle given too, while the barrier and the prefactor beside them are those of r²SCAN's highest alone. A height over it is from single points at both saddles, as the search left them, with spin tested only at a narrow gap. Relaxed HSE06 takes HSE06's."]}], "notes": ["The search also has a saddle that r²SCAN converged from a structure to which HSE06 had carried a higher one."]}], "note_on_the_runs": "A run of rough relaxations has up to four, with the time of all and the steps of the longest.", "run_times": ["rough r²SCAN relaxations of a search, in our DFT code (169 atoms): 302 s on 4 vCPUs (AMD EPYC).", "rough r²SCAN relaxations of a search, in our DFT code, 9 runs (169 atoms): 124 to 408 s each on 8 vCPUs (AMD EPYC).", "rough r²SCAN bands, with their saddles and descents, in our DFT code, 39 runs (169 atoms): 112 to 1,868 s each on 8 vCPUs (AMD EPYC, Intel Xeon).", "a rough r²SCAN saddle and its descents, in our DFT code, 2 runs (169 atoms): 256 to 357 s each on 4 vCPUs (AMD EPYC).", "r²SCAN saddle search and single point, in our DFT code, 7 runs (169 atoms): 301 to 436 s each on 8 vCPUs (AMD EPYC, Intel Xeon).", "single points in HSE06, DD-PBE0, HISS, with the search for lower states, in our DFT code, 6 runs (169 atoms): 39 to 103 s each on one H100.", "HSE06 saddle search and single point, in our DFT code, 3 runs (169 atoms): 27 to 33 s each on one H100.", "r²SCAN relaxation and single point, in our DFT code, 5 runs (169 atoms): 215 to 445 s each on 8 vCPUs (AMD EPYC, Intel Xeon).", "HSE06 relaxation and single point, in our DFT code, 2 runs (169 atoms): 28 to 36 s each on one H100.", "the whole cell's rough r²SCAN force constants, by finite differences, in our DFT code, 5 runs (169 atoms): 161 to 198 s each on one H200.", "the whole cell's rough r²SCAN force constants, by finite differences, in our DFT code, 5 runs (169 atoms): 176 to 230 s each on one H100.", "HSE06 saddle search and single point, in our DFT code, 3 runs (169 atoms): 28 to 176 s each on one H200.", "single points in HSE06, DD-PBE0, HISS, with the search for lower states, in our DFT code, 4 runs (169 atoms): 36 to 53 s each on one H200.", "HSE06 relaxation and single point, in our DFT code, 3 runs (169 atoms): 21 to 29 s each on one H200.", "single point with r²SCAN, then the RPA, in our DFT code, 3 runs (169 atoms): 84 to 91 s each on one H200.", "single point with r²SCAN, then the RPA, in our DFT code (169 atoms): 90 s on one H100.", "single points in r²SCAN, HSE06, DD-PBE0, HISS, with the search for lower states, in our DFT code, 7 runs (169 atoms): 42 to 114 s each on one H100."]}